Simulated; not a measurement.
{"material": "amorphous Ge₂₉Se₇₁", "family": "infrared chalcogenide glasses", "design": {"base": "Se", "second": "Ge", "second_percent": 29, "third": null, "third_percent": 0, "fourth": null, "fourth_percent": 0}, "nominal_atomic_percent": {"Ge": 29.0, "Se": 71.0}, "method": "A learned potential (a NEP) cooled 6 melts of about 100 atoms (starting temperature 1200 K) at 0.7 K/ps, under 0.3 GPa, and another, PET-MAD, annealed them. r²SCAN+rVV10 then relaxed each glass's atoms and volume at 0 K. The melts were cooled under a load, which was chosen to bring six trial glasses near their measured densities. So fast a quench leaves more disorder than a real glass has, and the composition may really crystallise or unmix. VASP then calculated the cells in r²SCAN+rVV10 at one k-point, without spin. A cell counts as relaxed if no force is over 0.15 eV/Å. A learned potential proposes how the ions follow a strain or a field, and directions in which it slides are pinned. That can leave one cell's modulus a fifth too high. The moduli are Voigt's averages, an upper bound. Neighbours are counted within 0.4 Å of the sum of their covalent radii but not across four-membered rings, and their means are over the atoms. The mean bond length averages each kind of bond's median. The formation energy is from the elements' crystals and molecules, whose runs had their own cutoff and k-meshes, with no correction. The electrons' responses are plain r²SCAN's. The spectrum is of independent electrons on a finer mesh, with the empty bands raised by HSE06's shift. Tauc's line is fitted where α is 100,000 to 400,000 per cm. The index is at 1550 nm, from that spectrum alone. The index leaves out the defects' absorption, below the Tauc gap or under 0.25 eV in r²SCAN. A nearly gapless cell's index can be a fifth from the others'.", "check_against_measurements": {"summary": "Against measurements on chalcogenide films and glasses, this method's mean error, and its root-mean-square error in a change, were: density 3% low and 4% (32 cases, and 1 with no value); Young's modulus 14% low and 20% (32 cases); index 7% high and 11% (18 cases); dielectric constant κ 4% high and 24% (8 cases, and 2 with no value); Tauc gap 22% low and 29% (27 cases). Over amorphous materials of all sorts, they were 1% high and 2% for 50 bond lengths, and 1% high and 13% for 53 coordination numbers. Between like materials the Tauc gap did no better than predicting no change. There were too few cases to judge dielectric constant κ. No formation energy or thermal conductivity was compared.", "properties": {"density": {"bar": "met", "least_change_taken_as_resolved": "10%"}, "Young's modulus": {"bar": "missed, with an error in a change of 20%, against a bar of 13% and 44% for predicting no change", "least_change_taken_as_resolved": "22%"}, "refractive index": {"bar": "missed, with an error in a change of 11%, against a bar of 3.5% and 22% for predicting no change", "least_change_taken_as_resolved": "13%"}, "mean bond length": {"bar": "missed, with an error in a change of 2.7% among films, against a bar of 2% and 22% for predicting no change", "least_change_taken_as_resolved": "4%"}, "mean coordination number": {"bar": "missed, with an error in a change of 13% (15% among films), against a bar of 10% and 69% for predicting no change", "least_change_taken_as_resolved": "17%"}}, "failed": {"Tauc gap, between like materials": "an error in a change of 29%, against a bar of 9% and 24% for predicting no change"}}, "remarks": ["Tauc's line is fitted to the cells' mean r²SCAN spectrum of independent electrons, raised by that much, where α is 100,000 to 400,000 cm⁻¹."], "density_g_per_cm3": {"mean": 4.091, "standard_error": 0.033, "cells": 6}, "youngs_modulus_gpa": {"mean": 13.692, "standard_error": 0.582, "cells": 6}, "refractive_index": {"mean": 2.397, "standard_error": 0.015, "cells": 4}, "static_dielectric_constant": {"mean": 7.41, "standard_error": 0.155, "cells": 4}, "tauc_gap_ev": {"mean": 1.691, "standard_error": 0.103, "cells": 4}, "mean_coordination": {"mean": 2.583, "standard_error": 0.003, "cells": 6}, "mean_bond_length_angstrom": {"mean": 2.377, "standard_error": 0.001, "cells": 6}, "formation_energy_ev_per_atom": {"mean": -0.179, "standard_error": 0.002, "cells": 6}, "reuss_lower_bound_on_youngs_modulus_gpa": 11.241, "neighbours": {"Ge": {"Ge": {"number": 0.023, "median_distance_angstrom": 2.488}, "Se": {"number": 3.96, "median_distance_angstrom": 2.38}}, "Se": {"Ge": {"number": 1.617, "median_distance_angstrom": 2.38}, "Se": {"number": 0.394, "median_distance_angstrom": 2.35}}}, "spectrum": {"note": "Near and below the gap it includes the defect states that so fast a quench leaves.", "photon_energy_ev": [0.7, 1.2, 1.7, 2.2, 2.7, 3.2, 3.7, 4.2, 4.7], "epsilon_2": [0.0, 0.0, 0.025, 0.444, 2.205, 4.454, 5.289, 4.755, 4.899]}, "notes_on_the_results": {"remarks": ["HSE06's highest filled and lowest empty levels at Γ, which may be a defect's, lie 1.89, 2.11, 1.54, 1.89 eV apart in the cells. It puts the six levels on each side of the gap 0.63 eV further apart, on average, than r²SCAN does.", "The cells' own indices are 2.388, 2.360, 2.411, 2.429, and those cells' mean density is 4.116 g/cm³."]}, "run_times": ["melt and quench on a learned NEP in LAMMPS, and an anneal on PET-MAD-S 1.6, 6 runs (100 atoms): 1,033 to 1,195 s each on 4 vCPUs (AMD EPYC).", "r²SCAN+rVV10 relaxation in VASP, 6 runs (100 atoms): 370 to 1,486 s each on 16 vCPUs (AMD EPYC, Intel Xeon).", "r²SCAN response to a field in VASP, 4 runs (100 atoms): 935 to 3,420 s each on 16 vCPUs (AMD EPYC, Intel Xeon).", "r²SCAN+rVV10 force constants in VASP, 4 runs (100 atoms): 425 to 513 s each on 16 vCPUs (AMD EPYC, Intel Xeon).", "r²SCAN+rVV10 elastic constants in VASP, 6 runs (100 atoms): 825 to 1,074 s each on 16 vCPUs (AMD EPYC, Intel Xeon).", "HSE06 levels in VASP, 4 runs (100 atoms): 151 to 190 s each on 16 vCPUs (Intel Xeon).", "r²SCAN optical spectrum in VASP, 4 runs (100 atoms): 423 to 475 s each on 16 vCPUs (Intel Xeon)."]}